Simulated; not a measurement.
{"formula": "Ba4SrAu", "space_group": "P2_1/m", "property": "magnetic ground state among collinear orders", "method": {"name": "r²SCAN", "program": "dft", "known_error": "On metals with no moment on V to Ni or in an f shell in our tests, it told rightly whether a magnet has a net moment or is an antiferromagnet in 4 of 7, gave moments to 7 of 18 that have no magnetic order, and made weak magnets' moments several times too large. Its competing phases and elements may have used any of our builds. Put on one zero, their energies agreed within 0.13 meV per atom in nine of ten, but about one magnetic run in fifty ended in another state."}, "notes": ["The moments are spins alone, and a site's is that within a sphere whose radius is about 0.4 of its atom's shortest bond.", "A label such as Ba1 counts that element's sites, in the structure's order.", "The values with spin–orbit coupling rest on a further run, with no atom moved and the spins started along c. All the others leave it out.", "The polarisation is averaged over about 0.1 eV.", "r²SCAN can give a metal moments that are too large, or that the real one lacks, and can choose the wrong order."], "caution": "Some of these results are doubtful; see the notes after them.", "structure": {"cell": {"a": 7.227, "b": 8.713, "c": 10.533, "beta": 101.58}, "sites": [["Ba", "2e", 0.0954, 0.25, 0.0452], ["Ba", "2e", 0.7829, 0.25, 0.6626], ["Ba", "4f", 0.3595, 0.5154, 0.7912], ["Sr", "2e", 0.2153, 0.25, 0.4413], ["Au", "2e", 0.6264, 0.25, 0.9562]], "relaxed_in": "r²SCAN", "starting_structure": "a calculated one from the Alexandria database"}, "values": {"magnetic_order": "ferromagnetic", "kind_of_order_is_decided_in_this_method": true, "net_moment_μB_per_formula_unit": 0.71, "magnetisation_T": 0.025, "site_moments_μB": {"Ba1": [0.1, 0.02], "Ba2": [0.06, 0.03], "Sr": [0.08, -0.01], "Au": [0.03, -0.03]}, "spin_polarisation_at_fermi_level_percent": 4, "with_spin_orbit": {"net_spin_moment_μB_per_formula_unit": 0.64}, "without_it_on_the_same_k_points": {"net_spin_moment_μB_per_formula_unit": 0.67}, "list_of_orders": [{"order": "parallel spins with another filling of the orbitals", "energy_meV_per_magnetic_atom": -6.4}, {"order": "parallel spins", "energy_meV_per_magnetic_atom": 0}, {"order": "no moments", "energy_meV_per_magnetic_atom": 120}]}, "ground_state": {"method": "r²SCAN", "program": "dft", "energy_above_hull_meV_per_atom": 42}, "notes_on_the_results": {"notes": ["By their coarse meshes of k-points, the list's energies can be several meV off.", "This is the lowest state found from six collinear starts. The list's distances and energies, per magnetic atom, are from rougher runs with fewer k-points, on the structure to which parallel spins first relaxed. The lowest of them is this state. The atoms that count as magnetic here are 1/4 of the Ba and half of the Sr.", "Parallel spins gain 9.2 meV per magnetic atom by a distortion that changes the crystal's symmetry, to which an opposed start led. No other order was obtained there, so none is compared with it.", "A distortion to a lower symmetry shifts atoms by up to 0.04 Å, which is averaged out in the structure that is given."]}}